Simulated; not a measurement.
{"material": "amorphous As₃₄Ge₃₀Te₃₆", "family": "selector and phase-change alloys", "design": {"base": "Ge", "second": "Te", "second_percent": 36, "third": "As", "third_percent": 34, "fourth": null, "fourth_percent": 0}, "nominal_atomic_percent": {"As": 34.0, "Ge": 30.0, "Te": 36.0}, "method": "One cell of this glass, which learned potentials quenched from the melt and DFT then relaxed. One cell's values scatter about the glass's. The melts were cooled under a load, which was chosen to bring six trial glasses near their measured densities. So fast a quench leaves more disorder than a real glass has, and the composition may really crystallise or unmix. The cells were relaxed in r²SCAN+rVV10 at one k-point, without spin, first by VASP and then more tightly by our DFT code, which moved this cell's atoms by up to 0.30 Å. The density, the neighbours, the spectrum and HSE06's levels are our DFT code's, of the cells as it left them. The moduli, the formation energy and any dielectric constant are VASP's, of the cells as VASP had left them. A cell counts as relaxed if no force is over 0.15 eV/Å. A learned potential proposes how the ions follow a strain or a field, and directions in which it slides are pinned. That can leave one cell's modulus a fifth too high. The moduli are Voigt's averages, an upper bound. Neighbours are counted within 0.4 Å of the sum of their covalent radii but not across four-membered rings, and their means are over the atoms. The mean bond length averages each kind of bond's median. The formation energy is from the elements' crystals and molecules, whose runs had their own cutoff and k-meshes, with no correction. The electrons' responses are plain r²SCAN's. The spectrum is our DFT code's, of independent electrons on a 2×2×2 mesh, with the empty bands raised by HSE06's shift. Tauc's line is fitted where α is 100,000 to 400,000 per cm. The index is at 1550 nm, from that spectrum alone. The index leaves out the defects' absorption, below the Tauc gap or under 0.25 eV in r²SCAN. From that cut up to the foot of the range of Tauc's fit, or to 0.2 eV above the cut if that is higher, ε₂ is capped by a curve of Tauc's form, (1 − cut/E)², which is scaled to meet the spectrum there, so that ε₂ falls to zero with no step. That shape is a choice. The cut, and the share of ε₂ that the cap keeps, are the whole glass's. A nearly gapless cell's index can be a fifth from the others'. In plain r²SCAN this cell's gap is 0.45 eV at Γ, but 0.32 eV on the spectrum's mesh, so a gap at Γ overstates its band gap.", "check_against_measurements": {"summary": "Against measurements on chalcogenide films and glasses, this method's mean error, and its root-mean-square error in a change, were: density 3% low and 4% (32 cases, and 1 with no value); Young's modulus 14% low and 20% (32 cases); index 7% high and 11% (18 cases); dielectric constant κ 4% high and 24% (8 cases, and 2 with no value); Tauc gap 22% low and 29% (27 cases). Over amorphous materials of all sorts, they were 1% high and 2% for 50 bond lengths, and 1% high and 13% for 53 coordination numbers. Between like materials the Tauc gap did no better than predicting no change. There were too few cases to judge dielectric constant κ. No formation energy or thermal conductivity was compared. The check didn't have the cap on the spectrum, or our DFT code's relaxation, spectra and levels, so the errors with those are untested.", "properties": {"density": {"bar": "met", "least_change_taken_as_resolved": "10%"}, "Young's modulus": {"bar": "missed, with an error in a change of 20%, against a bar of 13% and 44% for predicting no change", "least_change_taken_as_resolved": "22%"}, "refractive index": {"bar": "missed, with an error in a change of 11%, against a bar of 3.5% and 22% for predicting no change", "least_change_taken_as_resolved": "13%"}, "mean bond length": {"bar": "missed, with an error in a change of 2.7% among films, against a bar of 2% and 22% for predicting no change", "least_change_taken_as_resolved": "4%"}, "mean coordination number": {"bar": "missed, with an error in a change of 13% (15% among films), against a bar of 10% and 69% for predicting no change", "least_change_taken_as_resolved": "17%"}}, "failed": {"Tauc gap, between like materials": "an error in a change of 29%, against a bar of 9% and 24% for predicting no change"}}, "atoms_in_the_cell": {"As": 34, "Ge": 30, "Te": 36}, "density_g_per_cm3": 5.18, "youngs_modulus_gpa": null, "mean_coordination": 3.0, "mean_bond_length_angstrom": 2.577, "formation_energy_ev_per_atom": 0.07, "refractive_index": 4.046, "tauc_gap_ev": 0.88, "bulk_modulus_gpa": null, "shear_modulus_gpa": null, "hse06_gap_between_levels_at_gamma_ev": 0.685, "failures": ["It gave no response to a field. As VASP had left it, its gap in r²SCAN is under 0.25 eV, which is too narrow for a finite field."], "structure_from_the_learned_potential": {"cubic_cell_side_angstrom": 14.317, "positions_angstrom": {"As": [[7.654, 8.699, 2.634], [11.215, 5.412, 12.344], [4.996, 5.683, 7.193], [7.532, 8.97, 10.443], [13.622, 7.377, 13.706], [7.103, 2.67, 13.788], [9.846, 11.614, 1.548], [3.681, 6.404, 10.094], [12.119, 13.93, 3.888], [4.213, 8.243, 4.539], [1.368, 4.6, 8.522], [0.682, 5.883, 12.338], [4.994, 4.75, 4.907], [3.632, 1.895, 6.747], [9.121, 11.023, 5.574], [6.263, 7.284, 1.198], [6.192, 10.686, 2.416], [11.655, 2.152, 12.621], [5.58, 2.396, 5.312], [9.79, 1.927, 11.005], [6.232, 3.008, 1.767], [7.688, 11.399, 9.869], [5.652, 3.837, 12.134], [4.01, 7.377, 2.226], [13.144, 5.3, 10.782], [2.291, 14.103, 1.283], [12.687, 3.909, 2.868], [7.856, 9.155, 6.561], [3.507, 13.502, 8.249], [5.083, 10.546, 4.61], [3.106, 3.943, 10.178], [7.316, 5.52, 4.733], [2.76, 6.5, 7.735], [1.528, 7.493, 10.665]], "Ge": [[13.305, 1.763, 3.925], [3.68, 11.57, 9.708], [9.754, 8.462, 9.386], [10.436, 3.223, 2.221], [13.481, 10.027, 8.393], [3.262, 12.092, 4.185], [11.651, 1.633, 9.137], [7.7, 0.188, 8.642], [5.646, 12.288, 10.993], [7.151, 5.274, 2.275], [0.87, 9.465, 4.953], [4.621, 3.524, 8.273], [3.607, 9.611, 1.126], [10.978, 9.655, 4.753], [10.656, 10.878, 13.43], [13.096, 6.005, 5.129], [10.708, 7.652, 11.507], [5.73, 0.608, 13.35], [1.611, 3.277, 6.478], [11.922, 14.044, 12.282], [6.436, 10.733, 7.831], [11.274, 13.623, 1.619], [3.947, 3.583, 1.006], [1.831, 3.777, 2.395], [2.326, 9.281, 12.167], [8.208, 11.735, 3.388], [10.778, 7.005, 7.678], [6.656, 7.898, 4.711], [10.046, 0.554, 4.859], [9.697, 4.338, 10.689]], "Te": [[9.807, 1.222, 0.605], [13.719, 2.739, 10.877], [1.543, 5.233, 4.738], [13.66, 1.976, 6.499], [13.956, 7.751, 3.27], [13.364, 7.38, 7.732], [4.214, 9.473, 8.303], [7.098, 2.697, 7.582], [9.503, 5.389, 1.162], [10.97, 10.706, 9.192], [10.3, 7.151, 5.089], [5.829, 13.21, 6.904], [10.463, 4.481, 8.167], [4.495, 13.928, 2.717], [7.778, 14.25, 3.738], [7.326, 5.463, 10.831], [1.031, 9.275, 0.133], [13.013, 10.857, 5.859], [4.818, 9.134, 12.942], [1.161, 11.326, 2.939], [5.41, 0.597, 10.737], [10.119, 14.094, 7.302], [11.615, 9.743, 2.237], [13.238, 13.029, 14.313], [3.177, 1.537, 13.759], [1.604, 11.574, 11.2], [4.164, 5.486, 13.58], [12.833, 9.089, 11.825], [9.49, 13.068, 12.374], [1.907, 12.735, 6.327], [8.765, 8.884, 12.861], [13.013, 13.664, 10.002], [14.137, 3.782, 0.686], [5.544, 12.177, 13.58], [9.696, 3.131, 4.724], [1.552, 1.281, 3.42]]}}, "structure_relaxed_by_dft": {"cubic_cell_side_angstrom": 14.403, "positions_angstrom": {"As": [[7.618, 8.794, 2.473], [11.294, 5.416, 12.387], [5.091, 5.722, 7.332], [7.618, 9.06, 10.421], [13.603, 7.295, 13.82], [7.125, 2.629, 13.95], [9.965, 11.669, 1.725], [3.72, 6.437, 10.273], [12.299, 14.049, 3.912], [4.324, 8.275, 4.542], [1.457, 4.654, 8.693], [0.654, 5.858, 12.464], [5.037, 4.847, 5.034], [3.579, 1.961, 6.819], [9.308, 11.091, 5.85], [6.247, 7.222, 1.174], [6.035, 10.687, 2.166], [11.653, 2.123, 12.651], [5.543, 2.456, 5.361], [9.838, 1.895, 10.955], [6.144, 2.989, 1.758], [7.718, 11.474, 9.833], [5.787, 3.852, 12.224], [4.028, 7.418, 2.225], [13.247, 5.284, 10.851], [2.211, 0.011, 1.443], [12.798, 3.893, 2.552], [7.936, 9.162, 6.564], [3.542, 13.635, 8.268], [5.079, 10.603, 4.434], [3.156, 3.986, 10.344], [7.371, 5.563, 4.729], [2.817, 6.539, 7.846], [1.525, 7.492, 10.789]], "Ge": [[13.432, 1.868, 3.869], [3.65, 11.652, 9.752], [9.891, 8.618, 9.431], [10.497, 3.199, 2.164], [13.684, 10.024, 8.536], [3.213, 12.145, 4.084], [11.737, 1.654, 9.15], [7.649, 0.114, 8.574], [5.673, 12.344, 10.992], [7.149, 5.238, 2.277], [0.94, 9.637, 4.97], [4.604, 3.553, 8.382], [3.842, 9.695, 1.174], [11.143, 9.81, 4.917], [10.651, 10.933, 13.642], [13.38, 6.034, 5.316], [10.757, 7.684, 11.548], [5.704, 0.566, 13.5], [1.612, 3.391, 6.584], [11.997, 14.081, 12.349], [6.452, 10.741, 7.8], [11.433, 13.644, 1.641], [3.853, 3.681, 1.023], [1.576, 4.306, 2.114], [2.29, 9.213, 12.38], [8.241, 11.616, 3.592], [10.829, 7.09, 7.739], [6.773, 7.978, 4.631], [10.137, 0.547, 4.841], [9.8, 4.335, 10.706]], "Te": [[9.886, 1.117, 0.612], [13.77, 2.694, 10.937], [1.655, 5.481, 5.066], [13.683, 2.202, 6.481], [14.075, 7.823, 3.428], [13.439, 7.361, 7.853], [4.166, 9.575, 8.294], [7.05, 2.639, 7.574], [9.499, 5.374, 1.166], [11.206, 10.82, 9.42], [10.398, 7.308, 5.181], [5.794, 13.232, 6.861], [10.379, 4.587, 8.146], [4.483, 13.969, 2.644], [7.892, 14.232, 3.783], [7.431, 5.447, 10.834], [1.121, 8.946, 0.294], [13.195, 10.981, 6.04], [4.851, 9.225, 13.035], [1.009, 11.513, 2.936], [5.51, 0.587, 10.854], [10.069, 14.207, 7.322], [11.751, 9.85, 2.369], [13.336, 12.988, 14.325], [3.165, 1.572, 13.89], [1.642, 11.561, 11.382], [4.202, 5.443, 13.565], [12.889, 9.082, 12.023], [9.562, 13.096, 12.463], [1.973, 12.95, 6.25], [8.73, 8.948, 12.889], [13.101, 13.788, 10.038], [14.051, 3.299, 0.358], [5.524, 12.167, 13.571], [9.803, 3.13, 4.686], [1.651, 1.788, 3.356]]}}, "structure_as_vasp_had_left_it": {"cubic_cell_side_angstrom": 14.398, "positions_angstrom": {"As": [[7.624, 8.751, 2.604], [11.366, 5.406, 12.416], [5.075, 5.695, 7.307], [7.601, 9.025, 10.454], [13.622, 7.243, 13.807], [7.13, 2.681, 13.914], [9.941, 11.627, 1.611], [3.745, 6.442, 10.241], [12.268, 13.996, 3.864], [4.279, 8.263, 4.594], [1.444, 4.654, 8.696], [0.725, 5.864, 12.448], [5.004, 4.792, 5.013], [3.536, 1.934, 6.83], [9.172, 11.121, 5.66], [6.215, 7.288, 1.216], [6.141, 10.745, 2.436], [11.675, 2.135, 12.631], [5.511, 2.404, 5.368], [9.865, 1.912, 10.931], [6.154, 3.01, 1.741], [7.734, 11.437, 9.899], [5.758, 3.891, 12.218], [3.975, 7.44, 2.271], [13.297, 5.294, 10.841], [2.268, 14.379, 1.433], [12.796, 3.889, 2.518], [7.93, 9.173, 6.576], [3.545, 13.67, 8.307], [5.036, 10.591, 4.64], [3.152, 3.993, 10.352], [7.352, 5.504, 4.744], [2.805, 6.531, 7.82], [1.562, 7.518, 10.767]], "Ge": [[13.409, 1.839, 3.832], [3.677, 11.685, 9.761], [9.861, 8.538, 9.425], [10.482, 3.221, 2.127], [13.663, 10.013, 8.485], [3.188, 12.167, 4.252], [11.778, 1.664, 9.134], [7.723, 0.114, 8.607], [5.695, 12.34, 11.036], [7.129, 5.262, 2.276], [0.887, 9.576, 4.998], [4.58, 3.536, 8.38], [3.663, 9.725, 1.208], [11.085, 9.775, 4.896], [10.64, 10.918, 13.515], [13.346, 5.998, 5.233], [10.772, 7.646, 11.553], [5.752, 0.583, 13.502], [1.572, 3.375, 6.586], [12.005, 14.085, 12.312], [6.464, 10.743, 7.856], [11.379, 13.646, 1.598], [3.846, 3.681, 1.042], [1.563, 4.27, 2.147], [2.336, 9.271, 12.317], [8.241, 11.782, 3.438], [10.849, 7.037, 7.716], [6.732, 7.909, 4.726], [10.153, 0.534, 4.809], [9.855, 4.357, 10.675]], "Te": [[9.864, 1.139, 0.546], [13.815, 2.697, 10.915], [1.657, 5.463, 5.057], [13.652, 2.157, 6.465], [14.032, 7.819, 3.368], [13.468, 7.342, 7.766], [4.163, 9.571, 8.336], [7.03, 2.619, 7.576], [9.486, 5.42, 1.154], [11.162, 10.758, 9.364], [10.334, 7.251, 5.173], [5.896, 13.205, 6.909], [10.399, 4.534, 8.08], [4.481, 13.947, 2.758], [7.879, 14.348, 3.694], [7.472, 5.448, 10.836], [1.095, 9.159, 0.209], [13.15, 11.002, 5.994], [4.857, 9.221, 13.06], [1.111, 11.431, 2.956], [5.555, 0.6, 10.866], [10.121, 14.206, 7.29], [11.711, 9.829, 2.356], [13.299, 12.972, 14.318], [3.204, 1.571, 13.876], [1.652, 11.613, 11.349], [4.187, 5.484, 13.615], [12.906, 9.069, 12.02], [9.551, 13.117, 12.399], [1.896, 12.959, 6.419], [8.744, 8.901, 12.911], [13.141, 13.772, 10.023], [14.06, 3.305, 0.321], [5.536, 12.168, 13.625], [9.808, 3.127, 4.661], [1.64, 1.75, 3.342]]}}, "notes_on_the_results": {"why_null": "Values of youngs_modulus_gpa, bulk_modulus_gpa and shear_modulus_gpa that aren't known to be sound are left out."}, "run_times": ["melt and quench on a learned NEP in LAMMPS, and an anneal on PET-MAD-S 1.6, 6 runs (100 atoms): 969 to 1,066 s each on 4 vCPUs (AMD EPYC, Intel Xeon).", "r²SCAN+rVV10 relaxation in our DFT code, 6 runs (100 atoms): 69 to 166 s each on 8 vCPUs (AMD EPYC, Intel Xeon).", "r²SCAN optical spectrum and HSE06 levels in our DFT code, 6 runs (100 atoms): 125 to 396 s each on 16 vCPUs (AMD EPYC, Intel Xeon)."]}